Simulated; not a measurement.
{"material": "amorphous Zn₅₇In₂₉Sn₉Ga₅ oxide", "family": "amorphous oxide semiconductors", "design": {"base": "Zn", "second": "Sn", "second_percent": 9, "third": "In", "third_percent": 29, "fourth": "Ga", "fourth_percent": 5}, "nominal_atomic_percent": {"Ga": 2.21, "In": 12.83, "O": 55.75, "Sn": 3.98, "Zn": 25.22}, "method": "One cell of this glass, which learned potentials quenched from the melt and DFT then relaxed. One cell's values scatter about the glass's. Springs kept the hot anions from pairing. So fast a quench leaves more disorder than a real glass has, and the composition may really crystallise or unmix. VASP then calculated the cells in r²SCAN+rVV10 at one k-point, without spin. A cell counts as relaxed if no force is over 0.15 eV/Å. A learned potential proposes how the ions follow a strain or a field, and directions in which it slides are pinned. That can leave one cell's modulus a fifth too high. The moduli are Voigt's averages, an upper bound. Neighbours are counted within 1.32 times the cation's usual distance to its three nearest anions, and their means are over the cations. The mean bond length averages each kind of bond's median. The formation energy is from the elements' crystals and molecules, whose runs had their own cutoff and k-meshes, with no correction. The electrons' responses are plain r²SCAN's. ε∞ is from our DFT code, by perturbation theory on a 3×3×3 mesh, with the cells as VASP had relaxed them. The ions' part of κ is VASP's, with Born charges from a finite field at one k-point. The spectrum is VASP's, of independent electrons on a 3×3×3 mesh, with the empty bands raised by HSE06's shift. Tauc's line is fitted where α is 30,000 to 200,000 per cm, and no gap is given where it ends well below the cells' lowest transitions. The index is at 633 nm, from our DFT code's ε∞, with that spectrum's dispersion.", "check_against_measurements": {"summary": "Against measurements on dense films and bulk glasses of oxides and oxynitrides, this method's mean error, and its root-mean-square error in a change, were: density 1% low and 5% (45 cases); Young's modulus 18% low and 21% (29 cases); index 1% high and 3% (34 cases); dielectric constant κ 3% low and 37% (76 cases); Tauc gap 13% low and 23% (31 cases, and 1 with no value). Over amorphous materials of all sorts, they were 1% high and 2% for 50 bond lengths, and 1% high and 13% for 53 coordination numbers. No formation energy or thermal conductivity was compared. Those cases had ε∞ from VASP's finite field at one k-point, so the index and κ with our DFT code's ε∞ haven't been compared with measurements.", "properties": {"density": {"bar": "met", "least_change_taken_as_resolved": "12%"}, "Young's modulus": {"bar": "missed, with an error in a change of 21% (23% among films), against a bar of 11% and 64% for predicting no change", "least_change_taken_as_resolved": "26%"}, "refractive index": {"bar": "missed, with an error in a change of 4.1% among films, against a bar of 3.5% and 19% for predicting no change", "least_change_taken_as_resolved": "7%"}, "dielectric constant κ": {"bar": "missed, with an error in a change of 37% (45% among films), against a bar of 15% and 90% for predicting no change", "least_change_taken_as_resolved": "57%"}, "mean bond length": {"bar": "missed, with an error in a change of 2.7% among films, against a bar of 2% and 22% for predicting no change", "least_change_taken_as_resolved": "4%"}, "mean coordination number": {"bar": "missed, with an error in a change of 13% (15% among films), against a bar of 10% and 69% for predicting no change", "least_change_taken_as_resolved": "17%"}}}, "atoms_in_the_cell": {"Ga": 2, "In": 14, "O": 57, "Sn": 4, "Zn": 25}, "density_g_per_cm3": 6.314, "youngs_modulus_gpa": 109.341, "mean_coordination": 4.778, "mean_bond_length_angstrom": 2.064, "formation_energy_ev_per_atom": -1.68, "static_dielectric_constant": 14.244, "refractive_index": 2.192, "bulk_modulus_gpa": 110.979, "shear_modulus_gpa": 40.927, "electronic_dielectric_constant": 4.482, "hse06_gap_between_levels_at_gamma_ev": 2.194, "failures": [], "structure_from_the_learned_potential": {"cubic_cell_side_angstrom": 10.791, "positions_angstrom": {"Ga": [[9.308, 5.933, 9.237], [6.227, 4.863, 8.009]], "In": [[10.496, 7.119, 2.584], [7.327, 0.615, 3.402], [7.137, 1.691, 0.227], [6.9, 2.863, 5.595], [3.981, 4.007, 10.389], [3.269, 6.155, 2.109], [2.066, 2.246, 7.353], [4.904, 9.331, 0.99], [10.398, 10.718, 9.643], [6.688, 9.391, 9.329], [6.041, 5.769, 4.674], [5.677, 7.946, 6.834], [6.775, 5.806, 0.666], [2.795, 9.378, 7.795]], "O": [[4.675, 8.686, 8.635], [8.629, 1.129, 1.77], [1.558, 9.749, 9.369], [7.987, 4.894, 8.461], [6.106, 10.69, 10.747], [3.028, 9.407, 3.395], [2.732, 2.482, 0.619], [0.408, 10.324, 3.591], [3.273, 10.606, 0.898], [10.567, 4.571, 8.838], [1.63, 6.823, 3.422], [4.851, 4.877, 1.36], [7.68, 4.907, 5.672], [6.745, 7.828, 5.052], [0.913, 1.653, 9.004], [5.363, 2.488, 10.16], [10.576, 4.488, 5.652], [9.781, 10.325, 7.427], [0.654, 8.231, 1.121], [2.861, 4.012, 8.567], [9.861, 5.104, 2.833], [3.586, 0.737, 7.58], [7.543, 3.738, 1.149], [0.745, 1.327, 5.724], [6.498, 0.202, 7.826], [0.282, 2.61, 3.104], [5.906, 1.704, 2.111], [5.158, 5.892, 6.776], [3.602, 7.682, 0.673], [8.844, 9.361, 9.878], [2.086, 5.14, 0.477], [5.879, 0.979, 4.955], [8.783, 1.52, 9.562], [2.422, 6.99, 8.907], [9.942, 7.33, 4.821], [5.436, 5.503, 9.599], [2.652, 3.617, 5.884], [3.289, 1.473, 3.484], [6.92, 6.277, 2.759], [5.472, 3.806, 4.25], [8.782, 6.393, 0.109], [10.229, 7.092, 8.112], [2.52, 4.327, 3.14], [8.354, 2.6, 3.956], [10.467, 3.407, 0.654], [8.682, 10.388, 4.823], [0.462, 0.244, 0.781], [5.876, 9.805, 2.877], [1.296, 8.985, 6.102], [7.335, 7.928, 8.011], [2.194, 6.442, 6.005], [4.067, 9.1, 6.01], [6.448, 7.956, 0.338], [8.973, 8.688, 2.432], [8.757, 2.395, 6.599], [5.777, 3.199, 7.344], [4.344, 6.919, 3.864]], "Sn": [[9.202, 3.212, 2.21], [1.399, 3.588, 1.634], [2.747, 7.972, 4.723], [10.593, 10.319, 5.549]], "Zn": [[2.065, 0.773, 10.46], [1.457, 1.152, 3.757], [8.435, 8.495, 4.418], [8.443, 8.265, 0.627], [9.259, 4.236, 7.132], [4.106, 1.446, 1.577], [1.756, 9.676, 1.899], [5.109, 0.097, 6.443], [8.294, 0.931, 7.702], [1.459, 4.954, 4.735], [4.258, 7.066, 9.675], [1.49, 5.324, 9.278], [0.353, 7.065, 6.438], [4.401, 10.707, 3.866], [9.111, 8.595, 7.989], [1.695, 8.004, 10.383], [5.232, 1.676, 8.477], [10.104, 2.629, 5.097], [3.686, 3.134, 4.344], [6.085, 7.953, 3.143], [3.332, 5.138, 7.005], [10.216, 2.85, 9.616], [9.921, 10.441, 2.061], [5.93, 3.607, 2.379], [9.157, 5.487, 4.612]]}}, "structure_relaxed_by_dft": {"cubic_cell_side_angstrom": 10.784, "positions_angstrom": {"Ga": [[9.315, 5.926, 9.253], [6.23, 4.86, 8.001]], "In": [[10.481, 7.123, 2.587], [7.317, 0.605, 3.395], [7.128, 1.693, 0.229], [6.899, 2.857, 5.589], [3.975, 4.005, 10.385], [3.266, 6.157, 2.106], [2.059, 2.255, 7.352], [4.894, 9.329, 0.975], [10.397, 10.701, 9.633], [6.694, 9.379, 9.319], [6.033, 5.769, 4.674], [5.674, 7.951, 6.823], [6.771, 5.799, 0.659], [2.792, 9.371, 7.79]], "O": [[4.676, 8.686, 8.631], [8.618, 1.134, 1.768], [1.556, 9.737, 9.365], [7.987, 4.886, 8.481], [6.106, 10.683, 10.731], [3.022, 9.395, 3.371], [2.725, 2.491, 0.627], [0.404, 10.315, 3.592], [3.274, 10.609, 0.888], [10.569, 4.556, 8.827], [1.624, 6.827, 3.413], [4.846, 4.878, 1.356], [7.67, 4.909, 5.687], [6.731, 7.829, 5.039], [0.909, 1.647, 8.994], [5.356, 2.49, 10.156], [10.58, 4.487, 5.662], [9.78, 10.312, 7.426], [0.633, 8.221, 1.112], [2.859, 4.006, 8.566], [9.857, 5.104, 2.837], [3.574, 0.735, 7.579], [7.537, 3.738, 1.138], [0.753, 1.329, 5.724], [6.486, 0.189, 7.818], [0.275, 2.608, 3.105], [5.904, 1.703, 2.111], [5.159, 5.896, 6.768], [3.589, 7.682, 0.664], [8.84, 9.343, 9.869], [2.08, 5.151, 0.473], [5.876, 0.977, 4.946], [8.772, 1.506, 9.563], [2.419, 6.996, 8.878], [9.939, 7.33, 4.829], [5.429, 5.497, 9.591], [2.655, 3.611, 5.883], [3.289, 1.465, 3.485], [6.921, 6.246, 2.758], [5.469, 3.807, 4.258], [8.787, 6.387, 0.14], [10.244, 7.085, 8.123], [2.518, 4.328, 3.138], [8.339, 2.602, 3.953], [10.453, 3.412, 0.653], [8.672, 10.4, 4.831], [0.463, 0.244, 0.778], [5.879, 9.791, 2.857], [1.301, 8.981, 6.099], [7.333, 7.909, 7.996], [2.205, 6.437, 5.998], [4.066, 9.1, 5.996], [6.439, 7.944, 0.336], [8.957, 8.692, 2.45], [8.756, 2.397, 6.599], [5.775, 3.187, 7.337], [4.343, 6.913, 3.855]], "Sn": [[9.191, 3.217, 2.21], [1.39, 3.6, 1.633], [2.745, 7.971, 4.713], [10.592, 10.314, 5.55]], "Zn": [[2.076, 0.783, 10.44], [1.457, 1.153, 3.751], [8.425, 8.502, 4.443], [8.441, 8.268, 0.641], [9.262, 4.234, 7.142], [4.097, 1.454, 1.581], [1.746, 9.675, 1.877], [5.094, 0.103, 6.429], [8.286, 0.927, 7.694], [1.464, 4.952, 4.737], [4.253, 7.058, 9.658], [1.491, 5.329, 9.269], [0.368, 7.05, 6.445], [4.396, 10.685, 3.849], [9.109, 8.576, 7.967], [1.694, 7.996, 10.376], [5.221, 1.661, 8.481], [10.099, 2.627, 5.093], [3.686, 3.129, 4.34], [6.104, 7.94, 3.115], [3.341, 5.133, 7.003], [10.198, 2.839, 9.612], [9.912, 10.446, 2.062], [5.926, 3.613, 2.387], [9.153, 5.486, 4.627]]}}, "run_times": ["r²SCAN response to a field in our DFT code, 4 runs (97 to 102 atoms): 27 to 36 s each on one H100."]}